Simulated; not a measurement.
{"series": "Knocking H, kicked with any ligands of its own, off Si(100)-(2×1), with one H on each dimer atom, along the normal, after a modification (added HF)", "what_changes": "the coverage, and with it the site", "about": "These values are gathered from the members' own records, and the series may have further members that aren't given here. A pair of members is compared in the methods that have both. The methods disagree on it if two put it in opposite orders, each by more than any stated margin, and it's otherwise too close to tell if one is within that margin. Signs are counted likewise. A percentage is null where the mean size is within the margin. Agreement between methods doesn't show that they're right.", "quantities": [{"quantity": "the least kick that takes it off, in eV", "methods_and_checks": ["Molecular dynamics in r²SCAN in VASP, on few k-points, with each threshold found to within 3%. Where surfaces are compared, each has one site, chosen for its few bonds to the host, and beside a foreign atom if any is. It needn't be the easiest site. A group's atoms all get the same velocity, and the threshold for a recoil of just one of them could be quite different. A sample was searched again in other functionals. Three thresholds in r²SCAN were checked against electron-beam damage. A threshold's largest part is the energy to free an atom, which was checked by 24 elements' cohesive energies, without zero-point or spin–orbit terms. In r²SCAN those are a mean of 0.36 eV (6%) off, and the differences between elements 0.51 eV (25%), of which 94% have the right sign. The three thresholds meet the marks that were set beforehand, but those differences miss theirs, of 20%, so a comparison between elemental solids is rough."], "members": [{"member": "none: H from atom 72, with 1 bond to Si", "r²SCAN": 3.62}, {"member": "1 in the cell, or 0.8 per nm²: H from atom 75, with 1 bond to Si", "r²SCAN": 3.61}, {"member": "2 in the cell, or 1.7 per nm²: H from atom 74, with 1 bond to Si", "r²SCAN": 3.6}, {"member": "3 in the cell, or 2.5 per nm²: H from atom 84, with 1 bond to Si", "r²SCAN": 3.61}, {"member": "4 in the cell, or 3.4 per nm²: H from atom 84, with 1 bond to Si", "r²SCAN": 3.61}, {"member": "6 in the cell, or 5.1 per nm²: H from atom 91, with 1 bond to Si", "r²SCAN": 4.23}]}, {"quantity": "the frozen removal energy, in eV", "methods_and_checks": ["In VASP, on few k-points. The energy to take the kicked atoms far away with every atom frozen, theirs and the slab's, as single points on the r²SCAN structure. The slab and the free atoms are each neutral, and each the lowest that a few starting spins led to. The other methods start from r²SCAN's electronic states, and only rVV10 has long-range dispersion. Nothing relaxes, so it's more than a desorption energy. It can't be measured."], "members": [{"member": "none: H from atom 72, with 1 bond to Si", "r²SCAN": 3.51, "r²SCAN+rVV10": 3.52, "PBEsol": 3.51, "RPBE": 3.35, "HSE06": 3.49}, {"member": "1 in the cell, or 0.8 per nm²: H from atom 75, with 1 bond to Si", "r²SCAN": 3.51, "r²SCAN+rVV10": 3.52, "PBEsol": 3.51, "RPBE": 3.35, "HSE06": 3.49}, {"member": "2 in the cell, or 1.7 per nm²: H from atom 74, with 1 bond to Si", "r²SCAN": 3.51, "r²SCAN+rVV10": 3.52, "PBEsol": 3.5, "RPBE": 3.34, "HSE06": 3.48}, {"member": "3 in the cell, or 2.5 per nm²: H from atom 84, with 1 bond to Si", "r²SCAN": 3.51, "r²SCAN+rVV10": 3.53, "PBEsol": 3.51, "RPBE": 3.34, "HSE06": 3.49}, {"member": "4 in the cell, or 3.4 per nm²: H from atom 84, with 1 bond to Si", "r²SCAN": 3.5, "r²SCAN+rVV10": 3.52, "PBEsol": 3.51, "RPBE": 3.34, "HSE06": 3.49}, {"member": "6 in the cell, or 5.1 per nm²: H from atom 91, with 1 bond to Si", "r²SCAN": 3.85, "r²SCAN+rVV10": 3.86, "PBEsol": 3.87, "RPBE": 3.71, "HSE06": 3.83}], "agreement": {"margin": 0.1, "all methods": {"on_each_member's_sign": {"agree": 6, "disagree": 0}, "on_each_pair's_order": {"agree": 5, "disagree": 0, "too_close_to_tell": 10}}, "r²SCAN+rVV10 against r²SCAN": {"on_each_member's_sign": {"agree": 6, "disagree": 0}, "on_each_pair's_order": {"agree": 5, "disagree": 0, "too_close_to_tell": 10}, "mean_difference": 0.0133, "mean_absolute_difference_as_percent_of_the_mean_size": 0.4, "mean_absolute_difference_in_changes_between_members_as_percent_of_their_mean_size": 4.6}, "PBEsol against r²SCAN": {"on_each_member's_sign": {"agree": 6, "disagree": 0}, "on_each_pair's_order": {"agree": 5, "disagree": 0, "too_close_to_tell": 10}, "mean_difference": 0.00333, "mean_absolute_difference_as_percent_of_the_mean_size": 0.2, "mean_absolute_difference_in_changes_between_members_as_percent_of_their_mean_size": 10.3}, "RPBE against r²SCAN": {"on_each_member's_sign": {"agree": 6, "disagree": 0}, "on_each_pair's_order": {"agree": 5, "disagree": 0, "too_close_to_tell": 10}, "mean_difference": -0.16, "mean_absolute_difference_as_percent_of_the_mean_size": 4.5, "mean_absolute_difference_in_changes_between_members_as_percent_of_their_mean_size": 10.3}, "HSE06 against r²SCAN": {"on_each_member's_sign": {"agree": 6, "disagree": 0}, "on_each_pair's_order": {"agree": 5, "disagree": 0, "too_close_to_tell": 10}, "mean_difference": -0.02, "mean_absolute_difference_as_percent_of_the_mean_size": 0.6, "mean_absolute_difference_in_changes_between_members_as_percent_of_their_mean_size": 5.7}}}]}